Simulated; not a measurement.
{"material": "amorphous Ta₄₀W₄₀Si₂₀", "nominal_atomic_percent": {"Si": 20, "Ta": 40, "W": 40}, "how_its_cells_were_made": "The learned potential PET-MAD-S 1.6 cooled 6 melts of about 100 atoms (starting temperature 3300 to 3700 K) at 37 to 40 K/ps, with its pressure corrected to DFT's, to 45% of their starting temperature, and then to 300 K in a few ps. VASP, in r²SCAN at one k-point, without spin, then relaxed each glass's atoms and volume at 0 K. So fast a quench leaves more disorder than a real glass has, and the composition may really crystallise or unmix.", "cell": "Number 4 of 6. One cell's values scatter about the glass's.", "atoms_in_the_cell": {"Si": 20, "Ta": 40, "W": 40}, "structure": {"method": "A learned potential's quench, relaxed in r²SCAN by VASP.", "cubic_cell_side_angstrom": 11.824, "positions_angstrom": {"Si": [[3.41, 6.22, 4.46], [2.38, 4.0, 11.73], [6.0, 3.63, 9.8], [8.94, 0.55, 8.43], [1.36, 3.42, 7.2], [9.32, 8.85, 1.56], [0.93, 11.48, 1.97], [4.63, 2.49, 1.08], [0.9, 0.18, 5.04], [9.24, 7.28, 9.27], [8.36, 11.56, 10.57], [5.43, 6.09, 0.78], [5.43, 10.5, 2.63], [5.33, 7.81, 10.12], [1.94, 8.37, 7.28], [9.95, 6.29, 4.85], [6.81, 3.28, 4.47], [1.52, 2.25, 3.57], [7.5, 8.71, 5.72], [0.74, 8.65, 10.87]], "Ta": [[7.97, 8.84, 10.95], [9.86, 8.81, 4.17], [2.7, 1.77, 5.87], [3.96, 11.78, 9.04], [5.5, 5.89, 8.18], [5.23, 7.43, 5.72], [2.59, 5.88, 7.18], [1.53, 11.73, 11.28], [8.89, 2.1, 3.27], [7.45, 5.83, 10.63], [11.37, 5.13, 6.86], [7.85, 6.72, 1.35], [1.8, 4.4, 4.86], [6.42, 1.39, 11.42], [11.1, 4.27, 3.79], [4.46, 11.64, 0.56], [3.13, 7.38, 0.41], [8.53, 2.91, 10.2], [1.57, 6.95, 2.79], [2.92, 9.7, 1.93], [9.86, 4.29, 0.9], [0.71, 6.04, 11.67], [3.21, 0.01, 3.66], [10.74, 2.85, 8.33], [10.1, 9.82, 9.11], [5.04, 10.15, 5.08], [5.41, 1.31, 5.87], [1.59, 1.44, 8.86], [4.33, 9.08, 7.94], [7.12, 8.56, 3.23], [8.4, 1.31, 6.11], [7.41, 5.88, 5.8], [0.02, 7.3, 8.69], [7.52, 10.93, 1.15], [4.74, 4.4, 5.74], [1.37, 10.27, 8.95], [11.7, 9.58, 6.45], [3.96, 3.24, 8.1], [6.89, 3.73, 1.41], [11.33, 0.29, 7.37]], "W": [[6.83, 3.38, 7.23], [2.27, 1.78, 1.24], [3.54, 4.95, 2.01], [4.08, 5.28, 10.45], [8.47, 5.09, 8.26], [0.15, 8.86, 1.46], [6.28, 1.13, 2.62], [6.05, 10.47, 10.03], [8.48, 4.99, 3.29], [10.24, 11.1, 2.36], [0.56, 7.12, 5.31], [2.8, 8.66, 4.97], [7.19, 8.19, 8.22], [6.39, 1.27, 8.71], [10.48, 5.06, 9.94], [2.52, 10.9, 6.56], [10.83, 0.72, 10.15], [9.2, 3.85, 5.74], [3.47, 9.63, 10.77], [10.63, 6.65, 2.35], [4.56, 7.75, 2.83], [5.86, 5.57, 3.46], [3.54, 2.19, 10.55], [5.58, 8.89, 0.64], [9.09, 1.46, 0.61], [0.72, 9.87, 3.87], [10.31, 11.68, 4.75], [2.71, 7.33, 9.52], [11.41, 2.31, 5.51], [7.63, 11.08, 4.31], [11.28, 1.76, 2.05], [1.4, 4.49, 9.37], [9.71, 7.66, 6.86], [4.34, 2.81, 3.56], [6.55, 10.77, 7.22], [10.22, 7.34, 11.49], [10.45, 10.46, 11.71], [9.08, 10.31, 6.72], [0.07, 2.9, 11.16], [0.88, 4.18, 1.85]]}}, "density": {"method": "The volume that VASP's r²SCAN gave after the learned potential's quench.", "known_error": "Against 31 measured amorphous metals it was 3% high on average, and its root-mean-square error in a change was 9%.", "g_per_cm3": 15.2}, "resistivity": {"method": "Calculated by the Kubo–Greenwood formula, in r²SCAN without spin, by our plane-wave PAW DFT code, at 500 eV on a shifted 3×3×3 mesh. The formula's delta function is broadened to a half-width of 0.1 eV at 1/e of its height. The conductivity is averaged over the axes. The structure is VASP's relaxed one, with no thermal motion, so the temperature enters only by the Fermi function. Spin–orbit coupling, localisation beyond the cell, and a real sample's impurities, voids and surfaces are left out.", "known_error": "It narrowly missed our bar on 93 measured amorphous metals with under 40% of Mn, Fe and Co. It was about 10% low on average, and the root-mean-square error of the logarithm was 26% (32% among films), against 53% for one constant. By a split made afterwards, the 71 that are based on transition metals give 21% against 28%, with 83% of clearly different pairs in the right order, where our bar is 85%. All ten that measure over 300 µΩ cm came out at 0.4 to 0.7 of that. Only one of the 93 held nitrogen, and none was a boride or phosphide of an early transition metal.", "at_300_k_microohm_cm": 189.0, "at_other_broadenings_microohm_cm": {"0.05 eV": 181.0, "0.2 eV": 182.0, "0.4 eV": 169.0}, "notes_on_the_results": {"cautions": ["Among the checked alloys that were calculated at 100 to 200 µΩ cm, one constant did as well as this method (22%), so a small difference from another such alloy may not be real."]}}, "density_of_states": {"method": "Our sums over the same levels, in r²SCAN without spin, by our plane-wave PAW DFT code, each broadened by exp(−x²/s²) with s = 0.15 eV, and counting both spins.", "known_error": "It wasn't checked against measurements. A measured Sommerfeld coefficient is larger than the bare one, by the electrons' coupling to vibrations and spins.", "at_the_fermi_level_per_ev_and_atom": 0.57}, "run_times": ["r²SCAN ground state and Kubo–Greenwood sums in our DFT code (100 atoms): 261 s on 16 vCPUs (AMD EPYC)."]}